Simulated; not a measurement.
{"formula": "AgIrBr6", "space_group": "C2/m", "property": "orbital make-up of the electronic states", "method": {"name": "r²SCAN+rVV10, with Löwdin's projections of the states", "program": "our DFT code", "known_error": "In our tests on 61 crystals, our DFT code and VASP agreed within 0.05 eV on a centre and 1 point on a share nine times in ten, but another choice of orbitals often changes a share by 10 to 60% of itself, and typically moves a centre by 0.1 eV, or by 0.3 for an early metal's d and 0.7 for a metal's p."}, "notes": ["Our DFT code projects the states on free atoms' orbitals, made orthogonal by Löwdin's method, and our own script averages over energy, so counts and shares are approximate.", "A shell's centre is the mean energy of the middle 80% of its filled states, over all its element's atoms, and its marks are the means around their 10% and 90% points. Its count includes its share of the bonds, so a formally empty shell has one too.", "Energies are from the Fermi level, and states are counted down to −12 eV, or −17 for Br 4p. A shell may have gaps between its marks, so its centre is a mean and needn't be a level. Weight in a distant band can pull a mark far out, and the centre too.", "Densities of states are of both spins, and are converged to about 5%, except beside narrow peaks and in dips. Those at the Fermi level are averaged over about 0.1 eV, so beside a steep edge they take in its tail.", "The rest of the states lies in shells that aren't named, such as most elements' outer s, or in no orbital, as between the atoms. Most metals' empty p shells aren't projected on, so their neighbours' counts and shares take in part of that weight.", "These states are calculated without spin–orbit coupling, which would split Br 4p and Ir 5d."], "caution": "The crystal's structure or ground state is in some doubt; see the notes after the results.", "values": {"filled_shells": {"Ag 4d": {"electrons_per_atom": 9.6, "centre_eV": -3.85, "lower_mark_eV": -5.2, "upper_mark_eV": -2.2}, "Ir 5d": {"electrons_per_atom": 7.5, "centre_eV": -2.59, "lower_mark_eV": -4.8, "upper_mark_eV": -0.2}, "Br 4p": {"electrons_per_atom": 5.2, "centre_eV": -2.58, "lower_mark_eV": -5.0, "upper_mark_eV": -0.6}}, "states_at_the_fermi_level_per_eV_per_atom": 0.51, "mean_states_per_eV_per_atom_in_ranges_from_the_fermi_level": {"−1.5 to 0 eV": 1.17, "−0.3 to 0 eV": 1.2, "0 to 0.3 eV": 0.36, "0 to 1.5 eV": 0.17}, "shares_at_the_fermi_level_percent": {"Br 4p": 58, "Ir 5d": 36, "Ag 4d": 4, "the rest": 2}, "states_at_the_fermi_level_per_eV_per_atom_of_its_element": {"Ag 4d": 0.18, "Ir 5d": 1.47, "Br 4p": 0.39}}, "structure": {"cell": {"a": 8.328, "b": 8.619, "c": 6.879, "beta": 106.56}, "sites": [["Ag", "2a", 0, 0, 0], ["Ir", "2c", 0, 0, 0.5], ["Br", "4i", 0.2795, 0, 0.4469], ["Br", "8j", 0.0933, 0.1974, 0.7737]], "relaxed_in": "r²SCAN+rVV10", "starting_structure": "a calculated one from the Alexandria database"}, "ground_state": {"method": "r²SCAN+rVV10", "program": "our DFT code", "energy_above_hull_meV_per_atom": 69, "magnetic_order": "none"}, "notes_on_the_results": {"notes": ["Within 1.5 eV of the Fermi level the density of states, per eV and atom and averaged over about 0.1 eV, is highest (1.50) at −0.90 eV. It stays above half of that from −2.08 to −0.53 eV, which reaches beyond those 1.5 eV. Within 1.5 eV of the Fermi level it is lowest (0.000) at +1.30 eV.", "The remaining notes are on the crystal's structure and ground state.", "In our runs, under 1% of the halogen-rich crystals that began from a measured structure were metals without moments. So the real crystal may distort, split its valences or take moments, and have a gap, though HSE06 seldom opened one in such a metal's own structure.", "Spin–orbit coupling takes the ground state's density of states at the Fermi level from 0.51 to 0.30 per eV per atom. So large a change may come from a sharp peak, and is then unreliable."]}, "run_times": {"this_property": ["Our DFT code, r²SCAN+rVV10 single point with density of states (8 atoms, 6×6×6 k-mesh, 1,210-point k-mesh for the density of states): 38 s on 16 vCPUs (Intel Xeon)."]}}